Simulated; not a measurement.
{"formula": "BaEu2ZnO5", "space_group": "Pnma", "property": "the electronic and static permittivities, Born charges and optical vibrations at Γ", "method": {"name": "the dielectric response, starting from the crystal as relaxed in HSE06", "program": "our DFT code", "run_in": "HSE06", "as_run": ["Our DFT code calculated the response to a field by perturbation theory in HSE06, for the relaxed crystal, in its magnetic order and averaged over that order's domains."], "by_quantity": ["birefringence: HSE06, of the electrons alone, at long wavelengths; in size", "refractive index: HSE06, of the electrons alone, at long wavelengths"], "in_general": "Perturbation theory gives the electronic permittivity and, except in most magnets, the Born charges. Where it can't take the ground state's functional, another stands in. Harmonic vibrations give the ions' part. Against measurements, r²SCAN's electronic permittivity was typically 5% off (HSE06's 2%), at worst 31% high or 66% low, and the top frequency 3%. Across 120 crystals, r²SCAN's static permittivity was typically 4% off below 20, and 21% above. Our DFT code gives the electrons' response and force constants. A repeat uses VASP. Our own scripts take slopes where runs give only forces or Berry phases, impose symmetry and sum rules, find the modes, and apply Gonze and Lee's formulas.", "caveats": ["In our test on EuS, HSE06's electronic permittivity was about two fifths above the measured one."]}, "notes": ["In our test on EuS, HSE06's electronic permittivity was about two fifths above the measured one."], "structure": {"cell": {"a": 12.499, "b": 5.77, "c": 7.194}, "sites": [["Ba", "4c", 0.1005, 0.25, 0.074], ["Eu", "4c", 0.2089, 0.25, 0.6169], ["Eu", "4c", 0.4261, 0.25, 0.8964], ["Zn", "4c", 0.3508, 0.25, 0.3068], ["O", "4c", 0.4022, 0.25, 0.567], ["O", "8d", 0.0663, 0.5045, 0.6655], ["O", "8d", 0.2251, 0.0032, 0.3533]], "relaxed_in": "HSE06", "starting_structure": "a measured one from the Crystallography Open Database"}, "values": {"electronic_permittivity": 4.19, "static_permittivity": null, "refractive_index": 2.047, "birefringence": 0.028, "lowest_optical_vibration_at_Γ_in_cm⁻¹": null, "highest_vibration_at_Γ_without_the_longitudinal_shift_in_cm⁻¹": null, "highest_vibration_at_Γ_with_the_longitudinal_shift_in_cm⁻¹": null}, "notes_on_the_results": {"notes": ["Our DFT code calculated the response to a field by perturbation theory in HSE06, for the relaxed crystal, in its magnetic order and averaged over that order's domains.", "Electronic permittivity ε∞, with the ions held: 4.25 along a, 4.19 along b and 4.13 along c, with a mean of 4.19. Well below the gap and above the vibrations, the mean gives a refractive index of 2.047, and the birefringence is 0.028.", "Born charges in e, as means over directions, with their range over an element's sites: Ba +2.78, Eu +3.81 to +3.86, Zn +2.16, O −2.55 to −2.49.", "The run for the vibrations at Γ was stopped at our time limit, so neither they nor the static permittivity are given."]}, "run_times": {"this_calculation": ["Our DFT code, HSE06 DFPT Γ-point phonons with their ground state, unfinished (72 atoms, 4 k-points, spin-polarised): 15 h on 32 vCPUs (Intel Xeon).", "Our DFT code, HSE06 single point (72 atoms, 12 k-points, spin-polarised): 5.4 min on 16 vCPUs (AMD EPYC).", "Our DFT code, HSE06 DFPT permittivity and Born charges with their ground state (72 atoms, 12 k-points, spin-polarised): 7.1 h on 32 vCPUs (AMD EPYC).", "Together these used 708 vCPU-hours."]}}